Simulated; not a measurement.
{"material": "amorphous SiO₂/largely crystalline HfO₂ with an oxide layer of 75% Mg and 25% Ba", "family": "dipole layers between amorphous silica and largely crystalline hafnia", "design": {"dopant": "Mg", "codopant": "Ba", "share": 25}, "added_cations_1e14_per_cm2": {"Ba": 1.81, "Mg": 5.44}, "method": "Learned potentials made this structure. NEP89 quenched the two films, and PET-MAD relaxed them, and then, with every mass set to 25 u, melted the middle of the stack at 5000 K, held it at 3200 K for 4.5 ps, cooled it to 1400 K in 9 ps and then to 100 K, and relaxed it. r²SCAN at 500 eV (PAW, Γ point, dipole correction) then relaxed it for up to 12 steps, towards 0.12 eV/Å. Atoms tagged 0 stayed where the potentials put them, and those tagged 2 moved as one body. The undoped stacks' and crystalline oxides' values were calculated beforehand in the DFT code, with the same PAW files. A threshold shift is the vacuum step of a blank, which is the same stack with a layer of HfO₂, less this stack's.", "check_against_measurements": "This method missed its check: for six elements, differences between mean shifts were 0.32 V off, where 0.25 was allowed and predicting no change gives 0.44. That supports a large change's direction, and not its size. The other quantities are unchecked. No measured shift was compared for Ba.", "limits": "There is no silicon channel, gate metal or fixed charge, and the layer was put at the interface by hand. The potentials have no explicit long-range electrostatics. PET-MAD's energies favour large dipoles more than r²SCAN's do, so it probably exaggerates differences between layers. The slab's free faces can set its gap. The melt's height is fixed by an assumed volume for each oxide, which the added thickness mostly repeats.", "note": "This is one small glass. Its step scatters from glass to glass by 0.6 to 1.2 V, depending on the layer, so only the mean of many is a prediction. A state's shares are as the DFT code divides it among the atoms, and another division would give other shares.", "zero_of_the_shifts": "The blank only adds HfO₂ to HfO₂, which should shift nothing, yet its vacuum step lies 0.26 ± 0.05 V from that of the stack with no layer, for an unknown cause. So the zero of these shifts is unsure by about that much, and those from the blank were mostly more negative than the measured ones.", "threshold_shift_of_all_cells_V": {"mean": -0.705, "standard_error": 0.079, "cells": 128, "mean_from_the_stack_with_no_layer": -0.441}, "r2SCAN": {"vacuum_step_hafnia_less_silica_eV": -0.598, "slab_gap_eV": 4.339, "highest_filled_state_shares": {"Si": 0.0, "O": 0.95, "Hf": 0.05, "Mg": 0.0, "Ba": 0.0}, "lowest_empty_state_shares": {"Si": 0.13, "O": 0.66, "Hf": 0.07, "Mg": 0.09, "Ba": 0.04}, "threshold_shift_V": -1.319, "largest_force_left_eV_per_angstrom": 0.076, "dopants": {"Ba": {"effective_coordination_number": 5.53, "oxygen_bond_angstrom": 2.728, "share_of_its_oxygens_on_Si": 0.73, "share_of_its_oxygens_on_Hf": 0.27}, "Mg": {"effective_coordination_number": 3.64, "oxygen_bond_angstrom": 1.985, "share_of_its_oxygens_on_Si": 0.84, "share_of_its_oxygens_on_Hf": 0.26}}, "Si_O_Si_bridges": 39, "oxygens_on_one_Si": 18, "O_O_bonds": 0}, "structure_from_the_learned_potentials": {"cell_angstrom": [10.5, 10.5, 28.0], "elements": "Si Si O O Si O Si O O O O O Si O O O Si O O O O Si O O Si O O O O O Si O O O O O O Si O O Si O O O Si O O O O O O Si O Si O O O Si O Si Si O Si Si Si Si Si O Si O Si O O O O Hf O Hf O O Hf O O Hf Hf Hf O Hf Hf O Hf O O O O O O O O Hf Hf O O O Hf Hf O Hf O O O O O Hf O O Hf Hf O O O Hf O O O O O Hf O O O Hf Hf O O O O Hf Hf Hf O O O O O Mg O O Mg O O Mg O Mg Ba Mg Mg O Ba O", "tags": "1110110010101001010011110011100110001110111001110010000001111010000001102221222211111211211112222121222122122211211222111121112111222122112121211111111111111111", "positions_angstrom": [[9.369, 7.206, 15.602], [0.527, 3.635, 13.455], [9.691, 7.892, 9.584], [8.092, 8.083, 7.542], [0.019, 1.849, 8.387], [0.146, 6.36, 16.244], [3.524, 4.917, 7.568], [3.116, 3.634, 6.624], [3.19, 0.33, 12.614], [4.098, 6.416, 5.076], [4.461, 5.891, 12.36], [0.769, 2.7, 5.647], [4.406, 9.884, 12.103], [2.774, 8.664, 6.046], [2.64, 6.227, 7.209], [8.365, 3.7, 10.385], [5.498, 5.743, 5.708], [9.607, 3.117, 14.133], [1.29, 6.825, 5.12], [4.812, 10.078, 5.64], [4.219, 9.674, 10.501], [5.509, 4.746, 11.862], [0.007, 4.997, 12.798], [3.124, 1.599, 10.12], [6.309, 0.128, 5.834], [5.06, 5.32, 7.215], [8.233, 1.46, 11.883], [8.165, 9.636, 13.086], [3.499, 4.252, 9.086], [6.863, 2.955, 7.278], [2.055, 2.389, 6.603], [5.301, 2.222, 9.133], [1.632, 10.017, 9.979], [10.346, 6.828, 7.461], [1.585, 2.335, 8.161], [8.13, 5.674, 8.556], [0.289, 9.905, 12.683], [8.61, 2.138, 10.468], [4.044, 2.264, 14.62], [6.619, 6.899, 5.652], [9.656, 9.62, 13.777], [10.271, 0.404, 7.811], [6.152, 5.103, 10.384], [3.594, 10.123, 8.075], [2.75, 7.057, 5.815], [10.191, 1.837, 10.055], [4.436, 3.421, 11.433], [7.741, 1.376, 9.357], [6.418, 1.572, 5.075], [9.166, 7.465, 5.22], [10.044, 8.121, 14.351], [3.431, 10.082, 6.469], [10.021, 4.987, 5.71], [7.791, 7.989, 5.935], [2.642, 0.963, 6.105], [6.151, 4.342, 5.101], [6.517, 0.387, 7.419], [7.308, 0.487, 12.816], [8.448, 6.098, 11.312], [3.141, 10.481, 9.596], [4.074, 2.938, 9.873], [9.66, 3.036, 7.63], [7.782, 5.216, 10.16], [9.029, 7.041, 8.382], [10.364, 6.546, 5.85], [6.956, 3.012, 5.644], [6.589, 1.735, 8.305], [8.534, 3.008, 5.248], [9.867, 3.431, 6.055], [8.276, 6.25, 14.863], [4.235, 6.969, 13.592], [7.341, 9.453, 5.382], [6.007, 7.394, 22.919], [8.4, 9.143, 20.912], [3.2, 0.393, 22.866], [3.452, 1.983, 18.917], [5.678, 2.144, 21.108], [9.816, 0.39, 21.397], [6.007, 0.394, 22.919], [3.15, 9.144, 20.909], [10.366, 5.766, 18.336], [5.47, 10.11, 16.3], [1.833, 2.691, 17.985], [8.795, 1.894, 15.406], [8.068, 1.981, 18.676], [7.151, 9.143, 22.496], [1.581, 1.203, 15.969], [5.576, 1.449, 15.744], [4.565, 7.393, 21.392], [4.328, 2.221, 17.117], [8.669, 9.032, 18.531], [7.049, 3.629, 19.1], [5.574, 5.754, 17.685], [5.678, 5.643, 21.107], [3.149, 2.144, 20.91], [0.758, 0.39, 22.922], [3.149, 5.646, 20.91], [1.342, 2.527, 12.57], [8.448, 3.894, 22.871], [7.108, 5.569, 18.98], [1.903, 5.64, 22.497], [6.007, 3.894, 22.921], [0.428, 9.142, 21.109], [4.693, 0.361, 19.284], [7.152, 5.642, 22.497], [1.902, 2.141, 22.497], [6.935, 7.982, 18.692], [7.152, 2.142, 22.497], [0.757, 3.891, 22.925], [3.198, 3.893, 22.865], [4.282, 7.543, 19.288], [9.701, 7.395, 19.301], [8.399, 2.144, 20.913], [2.651, 2.919, 16.072], [1.784, 6.686, 18.608], [3.199, 7.394, 22.868], [9.815, 7.391, 21.397], [4.566, 3.894, 21.393], [0.644, 9.335, 17.709], [8.43, 5.681, 17.592], [2.096, 0.39, 19.135], [3.664, 5.677, 18.498], [0.427, 5.641, 21.11], [9.948, 4.092, 19.269], [7.169, 2.282, 16.618], [9.571, 2.08, 17.246], [0.427, 2.142, 21.112], [2.237, 8.75, 18.899], [9.61, 0.159, 15.014], [8.741, 8.28, 16.645], [0.759, 7.391, 22.922], [1.904, 9.14, 22.496], [9.815, 3.891, 21.398], [2.909, 4.924, 16.765], [8.448, 7.394, 22.872], [8.448, 0.392, 22.87], [4.41, 8.503, 12.929], [5.426, 9.321, 18.205], [4.567, 0.395, 21.394], [0.688, 0.87, 17.804], [5.677, 9.144, 21.106], [9.61, 0.441, 19.227], [8.399, 5.645, 20.912], [1.573, 3.984, 14.674], [6.612, 4.354, 12.922], [6.586, 6.188, 15.957], [5.836, 0.17, 12.263], [5.207, 6.791, 14.818], [3.339, 2.294, 12.818], [3.473, 9.017, 17.452], [2.656, 6.955, 14.032], [1.84, 5.815, 15.367], [4.149, 3.906, 19.321], [0.108, 9.413, 8.867], [0.41, 7.214, 11.753], [1.185, 0.768, 11.612], [8.416, 5.174, 13.123], [7.238, 0.103, 18.387], [2.506, 9.475, 15.088], [7.111, 1.283, 14.232]]}, "structure_after_r2SCAN": {"cell_angstrom": [10.5, 10.5, 28.0], "elements": "Si Si O O Si O Si O O O O O Si O O O Si O O O O Si O O Si O O O O O Si O O O O O O Si O O Si O O O Si O O O O O O Si O Si O O O Si O Si Si O Si Si Si Si Si O Si O Si O O O O Hf O Hf O O Hf O O Hf Hf Hf O Hf Hf O Hf O O O O O O O O Hf Hf O O O Hf Hf O Hf O O O O O Hf O O Hf Hf O O O Hf O O O O O Hf O O O Hf Hf O O O O Hf Hf Hf O O O O O Mg O O Mg O O Mg O Mg Ba Mg Mg O Ba O", "tags": "1110110010101001010011110011100110001110111001110010000001111010000001102221222211111211211112222121222122122211211222111121112111222122112121211111111111111111", "positions_angstrom": [[9.375, 7.184, 15.521], [0.55, 3.636, 13.357], [9.684, 7.893, 9.582], [8.092, 8.083, 7.542], [0.021, 1.845, 8.369], [0.182, 6.359, 16.126], [3.524, 4.917, 7.568], [3.116, 3.634, 6.624], [3.192, 0.313, 12.57], [4.098, 6.416, 5.076], [4.463, 5.899, 12.254], [0.769, 2.7, 5.647], [4.422, 9.888, 12.055], [2.774, 8.664, 6.046], [2.64, 6.227, 7.209], [8.398, 3.704, 10.382], [5.498, 5.743, 5.708], [9.647, 3.113, 14.051], [1.29, 6.825, 5.12], [4.812, 10.078, 5.64], [4.213, 9.658, 10.462], [5.512, 4.734, 11.811], [0.012, 4.975, 12.674], [3.124, 1.596, 10.1], [6.309, 0.128, 5.834], [5.06, 5.32, 7.215], [8.274, 1.431, 11.85], [8.138, 9.599, 13.024], [3.481, 4.261, 9.084], [6.863, 2.955, 7.278], [2.055, 2.389, 6.603], [5.279, 2.22, 9.091], [1.622, 10.025, 9.955], [10.346, 6.828, 7.461], [1.585, 2.335, 8.161], [8.13, 5.674, 8.556], [0.271, 9.86, 12.592], [8.628, 2.142, 10.453], [4.107, 2.31, 14.504], [6.619, 6.899, 5.652], [9.64, 9.581, 13.692], [10.272, 0.408, 7.775], [6.157, 5.061, 10.331], [3.594, 10.123, 8.075], [2.75, 7.057, 5.815], [10.195, 1.829, 10.022], [4.443, 3.412, 11.397], [7.734, 1.389, 9.357], [6.418, 1.572, 5.075], [9.166, 7.465, 5.22], [10.025, 8.079, 14.243], [3.431, 10.082, 6.469], [10.021, 4.987, 5.71], [7.791, 7.989, 5.935], [2.642, 0.963, 6.105], [6.151, 4.342, 5.101], [6.517, 0.387, 7.419], [7.317, 0.47, 12.755], [8.424, 6.114, 11.281], [3.13, 10.48, 9.585], [4.066, 2.934, 9.849], [9.66, 3.036, 7.63], [7.784, 5.209, 10.143], [9.029, 7.041, 8.382], [10.364, 6.546, 5.85], [6.956, 3.012, 5.644], [6.589, 1.735, 8.305], [8.534, 3.008, 5.248], [9.867, 3.431, 6.055], [8.275, 6.225, 14.797], [4.22, 6.972, 13.484], [7.341, 9.453, 5.382], [6.084, 7.444, 22.781], [8.477, 9.193, 20.774], [3.277, 0.443, 22.728], [3.498, 2.028, 18.789], [5.756, 2.194, 20.97], [9.894, 0.44, 21.259], [6.084, 0.444, 22.781], [3.227, 9.195, 20.772], [10.445, 5.798, 18.222], [5.561, 10.152, 16.197], [1.885, 2.73, 17.849], [8.827, 1.888, 15.306], [8.137, 2.035, 18.558], [7.228, 9.193, 22.358], [1.632, 1.251, 15.827], [5.621, 1.487, 15.65], [4.642, 7.444, 21.254], [4.383, 2.268, 17.0], [8.728, 9.073, 18.425], [7.13, 3.688, 18.977], [5.64, 5.79, 17.571], [5.756, 5.693, 20.969], [3.226, 2.195, 20.772], [0.835, 0.44, 22.784], [3.226, 5.697, 20.772], [1.352, 2.515, 12.48], [8.525, 3.945, 22.733], [7.181, 5.629, 18.868], [1.98, 5.691, 22.359], [6.084, 3.945, 22.783], [0.505, 9.192, 20.971], [4.746, 0.406, 19.151], [7.229, 5.693, 22.36], [1.98, 2.191, 22.359], [7.007, 8.009, 18.577], [7.229, 2.193, 22.36], [0.834, 3.942, 22.787], [3.275, 3.943, 22.727], [4.356, 7.597, 19.146], [9.793, 7.45, 19.169], [8.476, 2.195, 20.775], [2.716, 2.956, 15.943], [1.86, 6.744, 18.46], [3.276, 7.444, 22.73], [9.892, 7.441, 21.26], [4.643, 3.945, 21.255], [0.742, 9.387, 17.53], [8.515, 5.731, 17.497], [2.153, 0.43, 19.013], [3.73, 5.718, 18.364], [0.504, 5.692, 20.972], [10.024, 4.116, 19.135], [7.217, 2.315, 16.521], [9.626, 2.11, 17.112], [0.504, 2.192, 20.974], [2.308, 8.804, 18.763], [9.634, 0.147, 14.908], [8.787, 8.296, 16.538], [0.836, 7.441, 22.784], [1.981, 9.19, 22.358], [9.892, 3.941, 21.26], [2.959, 4.955, 16.643], [8.526, 7.444, 22.734], [8.526, 0.442, 22.732], [4.45, 8.506, 12.867], [5.492, 9.359, 18.098], [4.644, 0.445, 21.256], [0.752, 0.921, 17.679], [5.755, 9.194, 20.968], [9.692, 0.484, 19.094], [8.476, 5.696, 20.774], [1.623, 4.012, 14.54], [6.611, 4.351, 12.876], [6.573, 6.189, 15.836], [5.845, 0.188, 12.179], [5.159, 6.75, 14.727], [3.34, 2.283, 12.748], [3.54, 9.074, 17.317], [2.628, 6.97, 13.87], [1.876, 5.835, 15.253], [4.207, 3.951, 19.185], [0.054, 9.457, 8.906], [0.502, 7.186, 11.7], [1.191, 0.74, 11.598], [8.43, 5.169, 13.06], [7.305, 0.14, 18.291], [2.433, 9.477, 15.013], [7.137, 1.286, 14.151]]}, "run_times": ["melt and quench of 2 cells with the learned potential PET-MAD, 64 runs (160 atoms): 1,922 to 4,741 s each on 4 vCPUs (AMD EPYC, Intel Xeon).", "r²SCAN relaxation, 128 runs (160 atoms): 96 to 1,049 s each on 16 vCPUs (AMD EPYC, Intel Xeon).", "HSE06 single point, 4 runs (160 atoms): 416 to 700 s each on 16 vCPUs (AMD EPYC, Intel Xeon)."]}